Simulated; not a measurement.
{"material": "amorphous SiO₂/largely crystalline HfO₂ with an oxide layer of 75% Ga and 25% Mo", "family": "dipole layers between amorphous silica and largely crystalline hafnia", "design": {"dopant": "Mo", "codopant": "Ga", "share": 75}, "added_cations_1e14_per_cm2": {"Ga": 5.44, "Mo": 1.81}, "method": "Learned potentials made this structure. NEP89 quenched the two films, and PET-MAD relaxed them, and then, with every mass set to 25 u, melted the middle of the stack at 5000 K, held it at 3200 K for 4.5 ps, cooled it to 1400 K in 9 ps and then to 100 K, and relaxed it. r²SCAN at 500 eV (PAW, Γ point, dipole correction) then relaxed it for up to 12 steps, towards 0.12 eV/Å. Atoms tagged 0 stayed where the potentials put them, and those tagged 2 moved as one body. The undoped stacks' and crystalline oxides' values were calculated beforehand in the DFT code, with the same PAW files. A threshold shift is the vacuum step of a blank, which is the same stack with a layer of HfO₂, less this stack's.", "check_against_measurements": "This method missed its check: for six elements, differences between mean shifts were 0.32 V off, where 0.25 was allowed and predicting no change gives 0.44. That supports a large change's direction, and not its size. The other quantities are unchecked. No measured shift was compared for Ga. No measured shift was compared for Mo.", "limits": "There is no silicon channel, gate metal or fixed charge, and the layer was put at the interface by hand. The potentials have no explicit long-range electrostatics. PET-MAD's energies favour large dipoles more than r²SCAN's do, so it probably exaggerates differences between layers. The slab's free faces can set its gap. The melt's height is fixed by an assumed volume for each oxide, which the added thickness mostly repeats.", "note": "This is one small glass. Its step scatters from glass to glass by 0.6 to 1.2 V, depending on the layer, so only the mean of many is a prediction. A state's shares are as the DFT code divides it among the atoms, and another division would give other shares.", "zero_of_the_shifts": "The blank only adds HfO₂ to HfO₂, which should shift nothing, yet its vacuum step lies 0.26 ± 0.05 V from that of the stack with no layer, for an unknown cause. So the zero of these shifts is unsure by about that much, and those from the blank were mostly more negative than the measured ones.", "threshold_shift_of_all_cells_V": {"mean": 0.204, "standard_error": 0.068, "cells": 126, "mean_from_the_stack_with_no_layer": 0.467}, "r2SCAN": {"vacuum_step_hafnia_less_silica_eV": -2.255, "slab_gap_eV": 3.202, "highest_filled_state_shares": {"O": 0.95, "Si": 0.0, "Hf": 0.02, "Ga": 0.02, "Mo": 0.0}, "lowest_empty_state_shares": {"O": 0.41, "Si": 0.0, "Hf": 0.03, "Ga": 0.02, "Mo": 0.54}, "threshold_shift_V": 0.671, "largest_force_left_eV_per_angstrom": 0.113, "dopants": {"Ga": {"effective_coordination_number": 3.92, "oxygen_bond_angstrom": 1.842, "share_of_its_oxygens_on_Si": 0.13, "share_of_its_oxygens_on_Hf": 0.7}, "Mo": {"effective_coordination_number": 3.91, "oxygen_bond_angstrom": 1.759, "share_of_its_oxygens_on_Si": 0.0, "share_of_its_oxygens_on_Hf": 0.38}}, "Si_O_Si_bridges": 46, "oxygens_on_one_Si": 4, "O_O_bonds": 0}, "structure_from_the_learned_potentials": {"cell_angstrom": [10.5, 10.5, 29.0], "elements": "O O Si O O O O Si O O O Si O O O Si O Si Si O O O O O O O Si O Si Si O O O Si O O Si O Si O Si O O O O Si O O Si O Si O O O O Si O O Si O O Si Si O O Si Si O Si Si O O O Hf O Hf O Hf Hf Hf Hf Hf O O O O O Hf O O O O O O O Hf O Hf O Hf O Hf O O Hf O Hf O Hf O O O Hf O O O O Hf O O O O O Hf O Hf Hf O O O Hf O Hf O O O O Hf O Hf O O O O O Ga Ga O O Ga O Mo O O O O O O Ga O Mo O O Ga O O Ga", "tags": "01110110011110011111010011011001010100000110011000001100011110110000110111122212122222121112121122212221112212111122212212121121121111112222212111111111111111111111111", "positions_angstrom": [[8.967, 6.445, 8.207], [9.969, 10.405, 12.673], [2.282, 2.87, 11.733], [5.054, 6.528, 9.92], [9.405, 0.626, 8.093], [7.822, 5.866, 12.291], [9.798, 4.434, 13.091], [9.169, 3.607, 6.338], [5.308, 5.463, 5.379], [7.574, 10.416, 16.642], [8.149, 8.584, 12.568], [7.398, 7.354, 11.828], [3.254, 7.705, 11.316], [7.286, 8.563, 7.971], [1.901, 3.538, 7.62], [0.746, 0.405, 11.84], [8.384, 10.386, 10.542], [2.043, 4.36, 9.022], [9.615, 10.319, 9.466], [2.688, 9.539, 9.647], [4.008, 9.13, 7.46], [3.639, 4.665, 9.1], [6.119, 5.39, 7.812], [0.86, 5.498, 8.88], [4.506, 10.128, 11.371], [7.489, 0.672, 12.867], [3.455, 10.267, 8.455], [9.315, 4.87, 10.368], [3.117, 9.288, 11.182], [6.698, 5.622, 6.26], [3.082, 10.198, 5.298], [0.396, 0.399, 10.248], [2.336, 0.606, 7.631], [8.462, 10.121, 12.159], [7.866, 4.524, 5.913], [1.107, 1.9, 12.282], [9.377, 0.523, 6.466], [7.292, 7.122, 5.904], [1.704, 3.716, 6.017], [3.676, 7.601, 5.164], [1.979, 0.696, 6.036], [1.957, 9.878, 12.132], [5.834, 7.563, 12.11], [3.804, 6.419, 7.344], [4.608, 0.813, 8.978], [3.506, 4.907, 13.774], [6.005, 1.817, 11.074], [8.884, 2.026, 6.014], [8.414, 7.812, 8.881], [9.402, 3.874, 7.923], [4.685, 5.792, 8.535], [0.396, 0.261, 5.889], [2.777, 3.628, 13.064], [1.693, 3.708, 10.468], [2.661, 4.949, 5.454], [9.754, 5.168, 8.828], [0.123, 4.007, 5.656], [7.932, 3.203, 11.872], [6.869, 2.113, 12.42], [4.554, 4.602, 14.976], [7.732, 7.463, 10.268], [7.172, 8.71, 6.337], [8.758, 4.593, 11.86], [3.43, 1.967, 11.064], [8.358, 9.813, 5.968], [4.127, 9.036, 5.843], [3.829, 6.07, 5.761], [2.122, 2.226, 5.461], [4.57, 6.795, 11.466], [4.681, 1.073, 10.612], [5.762, 9.239, 5.671], [9.728, 8.749, 9.069], [0.593, 7.106, 16.521], [9.351, 0.617, 16.181], [3.692, 8.348, 13.705], [3.855, 9.507, 22.301], [0.354, 5.626, 23.781], [2.102, 1.67, 23.404], [3.852, 8.682, 18.558], [7.351, 4.263, 22.311], [5.566, 5.983, 19.723], [2.104, 6.923, 23.409], [9.093, 5.673, 21.829], [7.355, 8.071, 23.836], [9.091, 0.422, 21.818], [0.353, 8.068, 23.832], [8.901, 2.014, 17.841], [0.353, 4.26, 22.306], [7.377, 9.757, 19.971], [3.719, 8.319, 16.48], [0.357, 4.262, 16.256], [5.606, 8.392, 22.02], [0.414, 4.6, 20.058], [2.102, 5.672, 21.826], [2.373, 10.439, 18.143], [9.082, 5.776, 19.793], [7.351, 2.818, 23.834], [7.353, 9.509, 22.301], [9.1, 3.146, 22.017], [2.083, 1.018, 19.801], [9.102, 8.393, 22.017], [0.352, 9.508, 22.303], [7.348, 0.376, 23.776], [5.222, 10.273, 18.034], [5.575, 0.686, 19.778], [4.116, 1.97, 19.568], [9.099, 1.672, 23.403], [5.601, 3.146, 22.02], [3.826, 3.486, 18.147], [5.604, 5.675, 21.828], [2.012, 2.785, 18.774], [3.773, 4.63, 20.112], [9.326, 4.021, 14.959], [3.403, 2.415, 16.546], [3.854, 0.373, 23.774], [2.105, 3.143, 22.015], [0.353, 2.816, 23.827], [9.045, 0.636, 19.549], [5.6, 0.423, 21.816], [3.854, 8.067, 23.832], [5.589, 4.644, 18.182], [2.103, 8.393, 22.017], [0.473, 9.926, 20.245], [5.605, 6.922, 23.414], [3.854, 9.895, 20.232], [7.32, 3.47, 18.186], [5.601, 1.669, 23.404], [2.037, 7.829, 18.548], [0.55, 1.596, 16.851], [0.345, 0.375, 23.774], [0.142, 3.192, 18.18], [5.936, 2.423, 16.902], [2.106, 6.044, 19.689], [0.091, 1.848, 19.821], [4.203, 5.587, 12.457], [2.519, 5.191, 17.806], [7.35, 5.626, 23.791], [9.102, 6.923, 23.413], [3.85, 2.815, 23.834], [3.853, 4.259, 22.308], [2.1, 0.42, 21.821], [8.377, 7.553, 17.421], [3.853, 5.625, 23.783], [0.03, 7.114, 19.654], [6.078, 2.64, 13.694], [5.946, 0.61, 16.537], [2.247, 1.066, 16.611], [9.645, 9.215, 15.256], [7.561, 4.162, 15.97], [0.482, 8.726, 18.854], [9.709, 9.841, 18.066], [9.476, 7.609, 15.988], [2.154, 10.37, 15.18], [2.353, 5.783, 14.53], [8.992, 6.361, 14.91], [9.13, 2.082, 14.911], [7.31, 4.464, 20.132], [7.461, 6.988, 19.919], [7.257, 8.38, 18.688], [3.859, 7.12, 19.989], [3.649, 9.349, 15.048], [5.619, 7.634, 18.352], [7.194, 1.839, 19.541], [1.708, 5.559, 16.17], [9.042, 4.579, 18.183], [5.039, 10.499, 15.066], [5.966, 3.529, 15.249]]}, "structure_after_r2SCAN": {"cell_angstrom": [10.5, 10.5, 29.0], "elements": "O O Si O O O O Si O O O Si O O O Si O Si Si O O O O O O O Si O Si Si O O O Si O O Si O Si O Si O O O O Si O O Si O Si O O O O Si O O Si O O Si Si O O Si Si O Si Si O O O Hf O Hf O Hf Hf Hf Hf Hf O O O O O Hf O O O O O O O Hf O Hf O Hf O Hf O O Hf O Hf O Hf O O O Hf O O O O Hf O O O O O Hf O Hf Hf O O O Hf O Hf O O O O Hf O Hf O O O O O Ga Ga O O Ga O Mo O O O O O O Ga O Mo O O Ga O O Ga", "tags": "01110110011110011111010011011001010100000110011000001100011110110000110111122212122222121112121122212221112212111122212212121121121111112222212111111111111111111111111", "positions_angstrom": [[8.967, 6.445, 8.207], [9.974, 10.441, 12.644], [2.301, 2.887, 11.722], [5.07, 6.602, 9.865], [9.405, 0.626, 8.093], [7.811, 5.887, 12.304], [9.896, 4.562, 12.984], [9.169, 3.607, 6.338], [5.308, 5.463, 5.379], [7.699, 10.693, 16.6], [8.15, 8.618, 12.58], [7.41, 7.382, 11.832], [3.264, 7.717, 11.326], [7.286, 8.563, 7.971], [1.901, 3.538, 7.62], [0.759, 0.427, 11.818], [8.38, 10.408, 10.537], [2.043, 4.363, 9.016], [9.615, 10.327, 9.463], [2.697, 9.541, 9.652], [4.008, 9.13, 7.46], [3.637, 4.684, 9.125], [6.119, 5.39, 7.812], [0.86, 5.498, 8.88], [4.515, 10.148, 11.369], [7.507, 0.708, 12.877], [3.455, 10.267, 8.455], [9.283, 4.886, 10.344], [3.127, 9.301, 11.186], [6.698, 5.622, 6.26], [3.082, 10.198, 5.298], [0.4, 0.419, 10.234], [2.336, 0.606, 7.631], [8.466, 10.151, 12.149], [7.866, 4.524, 5.913], [1.141, 1.91, 12.288], [9.377, 0.523, 6.466], [7.292, 7.122, 5.904], [1.704, 3.716, 6.017], [3.676, 7.601, 5.164], [1.979, 0.696, 6.036], [1.956, 9.889, 12.12], [5.844, 7.593, 12.094], [3.804, 6.419, 7.344], [4.608, 0.813, 8.978], [3.561, 4.985, 13.654], [6.024, 1.839, 11.079], [8.884, 2.026, 6.014], [8.414, 7.812, 8.881], [9.402, 3.874, 7.923], [4.685, 5.792, 8.535], [0.396, 0.261, 5.889], [2.801, 3.676, 13.039], [1.691, 3.7, 10.458], [2.661, 4.949, 5.454], [9.754, 5.168, 8.828], [0.123, 4.007, 5.656], [7.975, 3.234, 11.903], [6.894, 2.148, 12.418], [4.627, 4.78, 14.864], [7.748, 7.474, 10.278], [7.172, 8.71, 6.337], [8.765, 4.639, 11.835], [3.457, 1.987, 11.069], [8.358, 9.813, 5.968], [4.127, 9.036, 5.843], [3.829, 6.07, 5.761], [2.122, 2.226, 5.461], [4.6, 6.834, 11.405], [4.7, 1.089, 10.604], [5.762, 9.239, 5.671], [9.725, 8.753, 9.082], [0.777, 7.377, 16.335], [9.471, 0.881, 16.071], [3.799, 8.527, 13.617], [4.014, 9.901, 22.138], [0.513, 6.02, 23.618], [2.261, 2.064, 23.242], [4.002, 9.016, 18.414], [7.51, 4.657, 22.148], [5.728, 6.341, 19.551], [2.263, 7.317, 23.246], [9.252, 6.067, 21.666], [7.514, 8.465, 23.673], [9.25, 0.816, 21.655], [0.512, 8.463, 23.669], [9.041, 2.322, 17.715], [0.512, 4.654, 22.144], [7.522, 10.107, 19.819], [3.858, 8.559, 16.367], [0.5, 4.524, 16.113], [5.765, 8.787, 21.857], [0.568, 4.962, 19.909], [2.261, 6.066, 21.663], [2.515, 10.756, 17.991], [9.235, 6.126, 19.619], [7.51, 3.212, 23.671], [7.512, 9.903, 22.138], [9.259, 3.541, 21.854], [2.25, 1.362, 19.634], [9.261, 8.787, 21.854], [0.511, 9.902, 22.14], [7.506, 0.77, 23.612], [5.329, 10.61, 17.884], [5.724, 1.04, 19.609], [4.279, 2.33, 19.402], [9.258, 2.066, 23.24], [5.76, 3.54, 21.857], [3.975, 3.809, 17.964], [5.763, 6.069, 21.665], [2.165, 3.126, 18.617], [3.929, 4.991, 19.948], [9.436, 4.278, 14.858], [3.538, 2.684, 16.404], [4.013, 0.767, 23.611], [2.264, 3.537, 21.852], [0.512, 3.21, 23.664], [9.189, 0.994, 19.415], [5.759, 0.817, 21.653], [4.012, 8.462, 23.669], [5.742, 4.974, 18.028], [2.262, 8.787, 21.854], [0.649, 10.272, 20.093], [5.764, 7.316, 23.251], [4.008, 10.265, 20.077], [7.464, 3.793, 18.046], [5.76, 2.063, 23.241], [2.183, 8.161, 18.402], [0.679, 1.875, 16.709], [0.504, 0.769, 23.611], [0.293, 3.494, 18.023], [6.067, 2.696, 16.811], [2.258, 6.382, 19.522], [0.253, 2.182, 19.673], [4.274, 5.551, 12.305], [2.67, 5.51, 17.64], [7.509, 6.02, 23.628], [9.261, 7.317, 23.25], [4.009, 3.209, 23.671], [4.012, 4.654, 22.145], [2.259, 0.814, 21.658], [8.558, 7.828, 17.269], [4.012, 6.019, 23.62], [0.173, 7.467, 19.498], [6.109, 2.698, 13.694], [6.073, 0.892, 16.374], [2.372, 1.345, 16.434], [9.76, 9.483, 15.149], [7.659, 4.436, 15.834], [0.644, 9.075, 18.705], [9.842, 10.166, 17.956], [9.644, 7.856, 15.833], [2.304, 10.618, 15.043], [2.438, 5.948, 14.337], [9.159, 6.605, 14.75], [9.202, 2.341, 14.822], [7.464, 4.837, 19.977], [7.634, 7.353, 19.75], [7.443, 8.744, 18.503], [4.016, 7.468, 19.83], [3.787, 9.57, 14.924], [5.794, 7.996, 18.209], [7.345, 2.194, 19.43], [1.853, 5.82, 16.005], [9.191, 4.885, 18.029], [5.22, 10.667, 14.932], [6.07, 3.757, 15.14]]}, "run_times": ["melt and quench of 2 cells with the learned potential PET-MAD, 64 runs (167 atoms): 2,276 to 6,122 s each on 4 vCPUs (AMD EPYC, Intel Xeon).", "r²SCAN relaxation, 128 runs (167 atoms): 87 to 890 s each on 16 vCPUs (AMD EPYC, Intel Xeon).", "HSE06 single point, 4 runs (167 atoms): 673 to 1,024 s each on 16 vCPUs (AMD EPYC, Intel Xeon)."]}